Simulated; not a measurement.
{"formula": "YMg", "space_group": "Pm-3m", "property": "relaxed structure and ground state", "method": {"name": "PBE+D3", "program": "dft", "in_general": "The crystal is relaxed with density functional theory in a plane-wave PAW code, using PBE+D3, with spin. That is PBE, a GGA functional, with the D3(BJ) correction for dispersion forces. DFT starts from a learned potential's guess (PET-MAD or PET-OMat) where that lies near the starting structure, and from the starting structure too where the guess goes far. A few collinear magnetic orders are tried wherever a moment survives, and the relaxation keeps the starting symmetry unless such an order lowers it. All this is at 0 K, for perfectly ordered crystals, without zero-point energy, spin–orbit coupling or a Hubbard U."}, "structure": {"cell": {"a": 3.747}, "sites": [["Y", "1a", 0, 0, 0], ["Mg", "1b", 0.5, 0.5, 0.5]], "relaxed_in": "PBE+D3", "starting_structure": "a measured one from the Crystallography Open Database", "before_relaxation": {"space_group": "Pm-3m", "cell": {"a": 3.797}, "sites": [["Y", "1a", 0, 0, 0], ["Mg", "1b", 0.5, 0.5, 0.5]]}}, "values": {"volume_Å3_per_atom": 26.29, "density_g_per_cm3": 3.57, "formation_energy_eV_per_atom": -0.113, "band_gap_eV": 0.0, "magnetic_order": "none"}, "measured": ["Measured at an unlisted temperature: a = 3.797 Å (Zanicchi et al., Journal of the Less-Common Metals 142, L31, 1988; COD 1539461). The relaxed volume is 3.9% smaller."], "notes_on_the_results": {"notes": ["Relaxed YMg: space group Pm-3m, 2 atoms in the primitive cell, 26.29 Å³ per atom, 3.57 g/cm³", "Neighbours: Y has 8 Mg at 3.24 Å and 6 Y at 3.75 Å. Mg has 8 Y at 3.24 Å [cube]. The shortest Mg–Mg distance is 3.75 Å.", "Formation energy: −0.113 eV per atom, from hcp Y (space group P6_3/mmc) and hcp Mg (space group P6_3/mmc).", "Magnetism: no moments. No lower state came from starting with parallel or opposed spins.", "Band gap (PBE+D3): none, so it is a metal. The density of states at the Fermi level, averaged over about 0.1 eV, is 1.42 per eV per atom."]}, "run_times": {"this_calculation": ["PBE+D3 single point, 9 runs: from 1 s (2 atoms, 256 k-points, spin-polarised) to 4 s (4 atoms, 512 k-points, spin-polarised, light settings) on 4 vCPUs (AMD EPYC), summing to 21 s.", "PBE+D3 relaxation, 2 runs (2 atoms): 4 s (13×13×13 k-mesh, 4 steps) and 4 s (4,000 k-points, 3 steps) on 4 vCPUs (AMD EPYC).", "PBE+D3 single point with band energies (2 atoms, 864 k-points, bands at 146 k-points): 2 s on 4 vCPUs (AMD EPYC).", "s-dftd3, D3 dispersion energies at several volumes (2 atoms): 2 s on 4 vCPUs (AMD EPYC).", "Together these used 2.2 vCPU-minutes."]}}